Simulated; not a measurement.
{"formula": "SrCrRuP2", "space_group": "I-4m2", "property": "magnetic ground state among collinear orders", "method": {"name": "r²SCAN", "program": "dft", "known_error": "On metals of V to Ni other than oxides and halides in our tests, it told rightly whether a magnet has a net moment or is an antiferromagnet in 82 of 96, made strong magnets' net moments 14% too large on average, and gave moments to 13 of 22 that have no magnetic order. Its competing phases and elements may have used any of our builds. Put on one zero, their energies agreed within 0.13 meV per atom in nine of ten, but about one magnetic run in fifty ended in another state."}, "notes": ["The moments are spins alone, and a site's is that within a sphere whose radius is about 0.4 of its atom's shortest bond.", "Plain r²SCAN's moments in the antiferromagnetic metals that we tested were about right where the measured ones are large, but 1 to 2 μB too high where those are about 2 μB or less. Plain r²SCAN also gives moments, small or large, to many metals that have no magnetic order."], "caution": "Some of these results are doubtful; see the notes after them.", "structure": {"cell": {"a": 3.985, "c": 11.664}, "sites": [["Sr", "2a", 0, 0, 0], ["Cr", "2c", 0, 0.5, 0.25], ["Ru", "2d", 0, 0.5, 0.75], ["P", "4e", 0, 0, 0.3547]], "relaxed_in": "r²SCAN", "starting_structure": "a calculated one from the Alexandria database"}, "values": {"magnetic_order": "antiferromagnetic", "kind_of_order_is_decided_in_this_method": true, "net_moment_μB_per_formula_unit": 0.0, "site_moments_μB": {"Cr": [2.53, -2.53], "Ru": [0.07, -0.07], "P": [0.07, -0.07]}, "list_of_orders": [{"order": "the ground state's order (spins opposed in none of the Cr–Cr pairs at 3.98 Å and all at 6.48 Å)", "energy_meV_per_magnetic_atom": -16.5}, {"order": "spins opposed in none of the Cr–Cr pairs at 3.98 Å and half at 6.48 Å", "energy_meV_per_magnetic_atom": -10.1}, {"order": "parallel spins", "energy_meV_per_magnetic_atom": 0}, {"order": "spins opposed in half of the Cr–Cr pairs at 3.98 Å and half at 6.48 Å", "energy_meV_per_magnetic_atom": 206}, {"order": "spins opposed in all of the Cr–Cr pairs at 3.98 Å and half at 6.48 Å", "energy_meV_per_magnetic_atom": 426}]}, "ground_state": {"method": "r²SCAN", "program": "dft", "energy_above_hull_meV_per_atom": 0}, "notes_on_the_results": {"notes": ["By their coarse meshes of k-points, the list's energies can be several meV off.", "Spins are parallel out to 5.64 Å, and opposed in all of the Cr–Cr pairs at 6.48 Å and in none at 7.97 Å. The spins form alternating (001) layers, 5.8 Å apart.", "This is the lowest state found from six collinear starts. The list's distances and energies, per Cr, are from rougher runs with fewer k-points, on the structure relaxed from parallel spins. With the full k-points, and relaxed only where that promised a gain, this state lies 16.6 meV per Cr below parallel spins. Relaxing this order promised next to no gain, so its structure is the one to which the parallel start relaxed. The list leaves out the state without moments, which lies at +810."]}}